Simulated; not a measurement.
{"formula": "Sc5ZrCo4", "space_group": "P4/mmm", "property": "magnetic moments under pressure", "method": {"name": "r²SCAN, from cells of slightly less and more volume with the shape and atoms relaxed, at 0 K", "program": "dft", "known_error": "In our tests of r²SCAN on three strongly magnetic metals, the net moment's fall with pressure was within 12% of the measured one in two of them, but three times too small in YFe₂, and in 29 crystals whose d ln m/d ln V was 1 or more, another meta-GGA found no magnetic order in half, and typically differed by a factor of two in the rest."}, "notes": ["The remaining notes are on the crystal's structure and ground state.", "r²SCAN puts the magnetic metals Cr, Fe and Co too low in energy beside many of their compounds, so one that has been made can seem unstable, most of all where that element is among its competing phases.", "r²SCAN can give a metal moments that are too large, or that the real one lacks, and can choose the wrong order."], "structure": {"cell": {"a": 3.156, "c": 17.268}, "sites": [["Sc", "1a", 0, 0, 0], ["Sc", "2g", 0, 0, 0.1814], ["Sc", "2g", 0, 0, 0.3615], ["Zr", "1d", 0.5, 0.5, 0.5], ["Co", "2h", 0.5, 0.5, 0.0917], ["Co", "2h", 0.5, 0.5, 0.2752]], "relaxed_in": "r²SCAN", "starting_structure": "a calculated one from the Alexandria database"}, "values": {"log_moment_slope_with_log_volume": 1.57, "hydrostatic_bulk_modulus_GPa": 90.1}, "ground_state": {"method": "r²SCAN", "program": "dft", "energy_above_hull_meV_per_atom": 35, "magnetic_order": "antiferromagnetic"}, "notes_on_the_results": {"notes": ["With 2% less and more volume (steps of 0.02 in ln V), and the shape and atoms relaxed, in the same magnetic order, the pressure changes by +1.87 and −1.73 GPa, which is a bulk modulus of 90.1 GPa. Each 1% of volume changes a by 0.31% and c by 0.38%.", "The integral of the spin density's size, which is 0.91 μB per atom, changes by −3.23% when squeezed and by +3.06% when stretched, so d ln m/d ln V is 1.57."]}, "run_times": {"this_property": ["r²SCAN relaxation in a fixed cell, 7 runs (20 atoms, 242 k-points, spin-polarised): from 64 s (2 steps) to 1.9 min (4 steps) on 16 vCPUs (AMD EPYC), summing to 9.5 min."]}}